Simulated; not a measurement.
{"material": "amorphous Lu₀.₆B₀.₄O₁.₅ on GaN", "family": "amorphous insulators on GaN and silicon carbide", "design": {"channel": "GaN", "host": "Lu", "guest": "B", "share": 0.4, "nitrogen": 0}, "what": "one cell of amorphous Lu₀.₆B₀.₄O₁.₅", "formula": "Lu26B18O66", "method": "Quenched from the melt with the learned potential PET-MAD, which also gave the vibrations, and relaxed with its cell in r²SCAN (our DFT code). The gap with vibrations is from one snapshot, so its difference from the gap at rest is noisy. A gap is at Γ. It passes over one filled level for every 20 anions, and up to as many empty ones that are spread over fewer than ten atoms. The optical permittivity is from r²SCAN in VASP.", "check_against_measurements": {"summary": "Barriers for holes were compared with 18 photoemission values from three groups, mostly of simple oxides on GaN. A change of insulator within one group's values was 0.63 eV off, against 1.03 eV for predicting no change, but among the metal oxides alone it was hardly better than predicting no change. Barriers for electrons failed the same check (1.6 eV off, no better than no change), and oxynitrides, the interface's own dipole and the other properties are unchecked.", "properties": {"barrier for holes": {"bar": "missed, with an error in a change of 0.63 eV, where 0.5 was allowed and predicting no change gives 1.03", "least_change_taken_as_resolved": "0.65 eV"}}, "failed": {"barrier for electrons": "an error in a change of 1.63 eV, against a bar of 0.50 and 1.60 for predicting no change"}}, "known_limit": "Against 12 measured cases on GaN and SiC, ten of this method's conduction edges were within about 0.8 eV, as often high as low. MgO's was about 3 eV too low, and that of an oxide of Al and Ti 1.5 eV too high. So a change in the barrier for electrons between insulators was no better than predicting none.", "caveats": ["By our own rule, a cell is partly crystallised if its cations' strongest Bragg peak is over half a perfect crystal's. Glassy ones have 0.15 to 0.4 of it, and some lie between.", "The hybrid's gaps of these glasses can miss those of real films by about 2 eV either way. Silica's is 9.9 eV against a measured 8.9 (Afanas'ev and Stesmans, 2000), and MgO's barriers on GaN are 2.3 eV for holes and 0.1 for electrons, against a measured 1.2 and 2.8 (Supardan and colleagues, 2019)."], "quench_ps": 14.7, "partly_crystallised": false, "density_g_cm3": 7.223, "optical_permittivity_zz": 3.248, "gap_ev": {"r2scan": 4.51, "hse06": 5.699, "dielectric_dependent_pbe0": 6.999, "dielectric_dependent_pbe0_with_vibrations": 6.642}, "cations": {"B": {"anions_around": 3.111, "median_bond_angstrom": 1.378}, "Lu": {"anions_around": 6.692, "median_bond_angstrom": 2.256}}, "largest_force_left_ev_angstrom": 0.049, "structure_from_learned_potential": {"lattice_angstrom": [[11.012, 0.0, 0.0], [0.0, 11.012, 0.0], [0.0, 0.0, 11.012]], "sites_fractional": [["O", 0.7604, 0.1847, 0.7581], ["Lu", 0.8583, 0.2013, 0.3117], ["O", 0.811, 0.9222, 0.6821], ["O", 0.0791, 0.6518, 0.449], ["O", 0.1259, 0.6202, 0.6663], ["Lu", 0.1783, 0.3755, 0.2555], ["Lu", 0.5575, 0.6313, 0.9447], ["Lu", 0.3043, 0.6199, 0.1137], ["Lu", 0.2849, 0.5216, 0.7598], ["O", 0.4976, 0.9316, 0.1459], ["Lu", 0.2601, 0.8232, 0.8777], ["O", 0.1617, 0.6931, 0.9953], ["O", 0.5172, 0.5155, 0.7579], ["O", 0.9283, 0.8983, 0.0824], ["O", 0.1164, 0.4358, 0.8355], ["O", 0.9071, 0.0126, 0.9024], ["B", 0.0305, 0.2053, 0.0946], ["O", 0.2659, 0.0417, 0.1189], ["Lu", 0.775, 0.3702, 0.0586], ["O", 0.5193, 0.2319, 0.1894], ["B", 0.907, 0.5459, 0.9823], ["B", 0.9518, 0.3427, 0.491], ["B", 0.6317, 0.1808, 0.1647], ["O", 0.3429, 0.4249, 0.1599], ["O", 0.4926, 0.6307, 0.175], ["O", 0.2849, 0.3143, 0.825], ["O", 0.9884, 0.386, 0.5965], ["B", 0.7244, 0.6575, 0.6884], ["O", 0.8908, 0.534, 0.102], ["O", 0.7265, 0.3668, 0.2488], ["Lu", 0.365, 0.8416, 0.3988], ["B", 0.3046, 0.0697, 0.0043], ["O", 0.1035, 0.0285, 0.6337], ["O", 0.5752, 0.3497, 0.6299], ["O", 0.5962, 0.4551, 0.0327], ["Lu", 0.6909, 0.9309, 0.1106], ["O", 0.3697, 0.544, 0.9448], ["B", 0.06, 0.7223, 0.9326], ["O", 0.6835, 0.6033, 0.5834], ["O", 0.2734, 0.7244, 0.5392], ["B", 0.1477, 0.9146, 0.6319], ["O", 0.8417, 0.6566, 0.7227], ["O", 0.0877, 0.8212, 0.5835], ["O", 0.5531, 0.1823, 0.4481], ["Lu", 0.9321, 0.095, 0.7276], ["Lu", 0.9724, 0.5145, 0.7327], ["B", 0.1079, 0.6618, 0.3184], ["B", 0.9459, 0.6607, 0.4364], ["O", 0.6639, 0.946, 0.8961], ["O", 0.2863, 0.249, 0.347], ["O", 0.8792, 0.1194, 0.5281], ["Lu", 0.7072, 0.2068, 0.5792], ["O", 0.0591, 0.8183, 0.8575], ["B", 0.342, 0.7872, 0.6418], ["Lu", 0.7319, 0.4988, 0.4154], ["O", 0.6763, 0.6239, 0.2754], ["O", 0.1319, 0.2717, 0.1038], ["O", 0.0365, 0.0808, 0.0641], ["Lu", 0.4089, 0.3515, 0.9824], ["O", 0.3961, 0.1499, 0.978], ["O", 0.4799, 0.9921, 0.3873], ["O", 0.2672, 0.8998, 0.6786], ["O", 0.2326, 0.9911, 0.3615], ["Lu", 0.6111, 0.1337, 0.8709], ["B", 0.5465, 0.3949, 0.7428], ["O", 0.6757, 0.1907, 0.0476], ["O", 0.7709, 0.8694, 0.2786], ["O", 0.4093, 0.7847, 0.0071], ["O", 0.0552, 0.7555, 0.2585], ["O", 0.8663, 0.4612, 0.9025], ["Lu", 0.1041, 0.9462, 0.2126], ["O", 0.5034, 0.7075, 0.3779], ["B", 0.5577, 0.6627, 0.277], ["Lu", 0.5377, 0.4301, 0.2215], ["O", 0.8251, 0.3344, 0.4679], ["O", 0.9194, 0.2483, 0.1307], ["Lu", 0.4104, 0.3138, 0.5039], ["O", 0.4563, 0.8165, 0.59], ["O", 0.8806, 0.7469, 0.4835], ["O", 0.3235, 0.8104, 0.2022], ["Lu", 0.3058, 0.1236, 0.7521], ["Lu", 0.14, 0.1331, 0.4616], ["O", 0.9559, 0.6522, 0.9318], ["O", 0.3522, 0.7114, 0.7463], ["B", 0.954, 0.9979, 0.0129], ["O", 0.5376, 0.3159, 0.838], ["Lu", 0.6067, 0.9109, 0.6953], ["O", 0.5325, 0.4626, 0.4126], ["O", 0.0921, 0.2162, 0.7983], ["O", 0.9876, 0.045, 0.3297], ["O", 0.2843, 0.1902, 0.5785], ["O", 0.0282, 0.3024, 0.3962], ["Lu", 0.8388, 0.9319, 0.4593], ["B", 0.5618, 0.0586, 0.4489], ["Lu", 0.8276, 0.8246, 0.8547], ["B", 0.413, 0.8462, 0.1191], ["O", 0.7203, 0.7449, 0.0365], ["B", 0.1547, 0.3173, 0.8228], ["O", 0.493, 0.0641, 0.7318], ["Lu", 0.3839, 0.1036, 0.2574], ["O", 0.6955, 0.106, 0.2407], ["O", 0.648, 0.723, 0.7684], ["O", 0.9054, 0.5746, 0.357], ["Lu", 0.4867, 0.5986, 0.5577], ["B", 0.1429, 0.7023, 0.5699], ["O", 0.1802, 0.5764, 0.2701], ["O", 0.2524, 0.0093, 0.908], ["Lu", 0.8437, 0.7102, 0.1992], ["O", 0.6537, 0.0071, 0.5171], ["O", 0.3427, 0.4731, 0.5846]]}, "structure_after_r2scan": {"lattice_angstrom": [[10.765, -0.128, 0.115], [-0.128, 11.238, -0.195], [0.115, -0.195, 11.026]], "sites_fractional": [["O", 0.759, 0.1787, 0.7662], ["Lu", 0.858, 0.2054, 0.2858], ["O", 0.8148, 0.9227, 0.6892], ["O", 0.0747, 0.6522, 0.4554], ["O", 0.1252, 0.62, 0.6701], ["Lu", 0.1868, 0.3703, 0.2601], ["Lu", 0.5593, 0.6252, 0.9419], ["Lu", 0.2973, 0.6215, 0.1137], ["Lu", 0.2798, 0.522, 0.7636], ["O", 0.4951, 0.9326, 0.1523], ["Lu", 0.2676, 0.8231, 0.8801], ["O", 0.1595, 0.6977, 0.9939], ["O", 0.5323, 0.5152, 0.7631], ["O", 0.9605, 0.8835, 0.0903], ["O", 0.1049, 0.4322, 0.8314], ["O", 0.8924, 0.9981, 0.9278], ["B", 0.04, 0.2011, 0.0864], ["O", 0.2769, 0.0471, 0.1263], ["Lu", 0.7772, 0.3721, 0.0469], ["O", 0.5152, 0.2353, 0.1924], ["B", 0.8975, 0.5566, 0.9748], ["B", 0.9483, 0.3386, 0.4808], ["B", 0.6269, 0.187, 0.1563], ["O", 0.3437, 0.4303, 0.1562], ["O", 0.492, 0.6343, 0.1659], ["O", 0.2765, 0.3132, 0.8267], ["O", 0.9761, 0.3932, 0.5849], ["B", 0.724, 0.6607, 0.6758], ["O", 0.8876, 0.5444, 0.0947], ["O", 0.7302, 0.3664, 0.2391], ["Lu", 0.3613, 0.8438, 0.404], ["B", 0.3097, 0.0717, 0.0088], ["O", 0.1141, 0.0216, 0.6556], ["O", 0.5958, 0.3558, 0.6265], ["O", 0.5957, 0.4553, 0.0278], ["Lu", 0.6865, 0.9304, 0.0995], ["O", 0.3654, 0.5433, 0.9441], ["B", 0.0586, 0.7278, 0.9308], ["O", 0.6803, 0.6088, 0.5705], ["O", 0.2748, 0.7204, 0.5407], ["B", 0.1521, 0.9077, 0.6448], ["O", 0.8451, 0.6577, 0.7052], ["O", 0.0878, 0.8172, 0.5938], ["O", 0.5576, 0.1796, 0.4551], ["Lu", 0.9286, 0.0833, 0.7463], ["Lu", 0.9668, 0.5154, 0.7284], ["B", 0.1089, 0.6581, 0.3249], ["B", 0.9406, 0.668, 0.4368], ["O", 0.6459, 0.9476, 0.8937], ["O", 0.2953, 0.254, 0.3523], ["O", 0.9093, 0.1215, 0.5507], ["Lu", 0.7203, 0.2061, 0.5865], ["O", 0.0621, 0.8212, 0.8576], ["B", 0.3466, 0.783, 0.6436], ["Lu", 0.7279, 0.4864, 0.4133], ["O", 0.6716, 0.6175, 0.2762], ["O", 0.1444, 0.2664, 0.1029], ["O", 0.0425, 0.0762, 0.0706], ["Lu", 0.4044, 0.3535, 0.9769], ["O", 0.3986, 0.1546, 0.9737], ["O", 0.4849, 0.9881, 0.3973], ["O", 0.2743, 0.8918, 0.6849], ["O", 0.2302, 0.9938, 0.3748], ["Lu", 0.5958, 0.1331, 0.8714], ["B", 0.5577, 0.3974, 0.7411], ["O", 0.6694, 0.2033, 0.0397], ["O", 0.7673, 0.8775, 0.2696], ["O", 0.4096, 0.7846, 0.0109], ["O", 0.0631, 0.7514, 0.2669], ["O", 0.8488, 0.4742, 0.8937], ["Lu", 0.1146, 0.9416, 0.2173], ["O", 0.4909, 0.7037, 0.372], ["B", 0.5531, 0.6612, 0.2721], ["Lu", 0.5353, 0.4334, 0.2161], ["O", 0.8212, 0.3197, 0.4534], ["O", 0.9251, 0.2501, 0.1091], ["Lu", 0.4136, 0.3128, 0.5102], ["O", 0.4626, 0.814, 0.5883], ["O", 0.8813, 0.7651, 0.4658], ["O", 0.3148, 0.8135, 0.2051], ["Lu", 0.2955, 0.1201, 0.7521], ["Lu", 0.1218, 0.1302, 0.4779], ["O", 0.9526, 0.6559, 0.921], ["O", 0.3581, 0.7072, 0.7448], ["B", 0.9627, 0.9847, 0.0254], ["O", 0.5356, 0.3149, 0.8286], ["Lu", 0.6096, 0.9128, 0.6957], ["O", 0.5251, 0.4605, 0.4095], ["O", 0.079, 0.214, 0.8128], ["O", 0.9807, 0.046, 0.3275], ["O", 0.2759, 0.1952, 0.584], ["O", 0.0305, 0.2976, 0.3899], ["Lu", 0.8448, 0.9426, 0.4469], ["B", 0.5674, 0.059, 0.4561], ["Lu", 0.8273, 0.8161, 0.8488], ["B", 0.4094, 0.847, 0.1227], ["O", 0.7246, 0.7492, 0.0298], ["B", 0.145, 0.3165, 0.8265], ["O", 0.4869, 0.0627, 0.724], ["Lu", 0.391, 0.1035, 0.274], ["O", 0.6926, 0.109, 0.2231], ["O", 0.6507, 0.727, 0.7606], ["O", 0.8972, 0.5776, 0.3631], ["Lu", 0.4806, 0.6034, 0.5509], ["B", 0.1415, 0.7002, 0.5752], ["O", 0.1782, 0.5705, 0.2752], ["O", 0.2552, 0.0062, 0.9158], ["Lu", 0.8417, 0.7146, 0.2044], ["O", 0.6656, 0.015, 0.519], ["O", 0.346, 0.4697, 0.5928]]}, "run_times": ["r²SCAN and HSE06 on the channel's crystal in our DFT code (4 atoms): 11 s on 16 vCPUs (Intel Xeon).", "melt, quench and vibrations of the glass with PET-MAD, 6 runs (110 atoms): 1,332 to 1,595 s each on 4 vCPUs (Intel Xeon).", "r²SCAN relaxation of the glass in our DFT code, 6 runs (110 atoms): 280 to 858 s each on 16 vCPUs (AMD EPYC, Intel Xeon).", "levels of the glass in our DFT code, once with HSE06 and twice with dielectric-dependent PBE0, 6 runs (110 atoms): 381 to 965 s each on 16 vCPUs (AMD EPYC).", "melt and quench of the insulator on the channel with PET-MAD, 10 runs (292 atoms): 625 to 1,617 s each on 16 vCPUs (AMD EPYC, Intel Xeon).", "r²SCAN relaxation of the stack in our DFT code, 10 runs (382 atoms): 405 to 1,463 s each on 16 vCPUs (AMD EPYC, Intel Xeon)."]}